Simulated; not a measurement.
{"formula": "Cu3Mg(OH)6Cl2", "space_group": "P-3m1", "property": "relaxed structure and ground state", "method": {"name": "vdW-DF3-opt2", "program": "VASP 6.6.1", "in_general": "The crystal is relaxed with density functional theory in VASP, a plane-wave PAW code, using vdW-DF3-opt2, a nonlocal van der Waals functional, with spin. DFT starts from a learned potential's guess (PET-MAD or PET-OMat) where that lies near the starting structure, and from the starting structure too where the guess goes far. A few collinear magnetic orders are tried wherever a moment survives, and the relaxation keeps the starting symmetry unless such an order lowers it. All this is at 0 K, for perfectly ordered crystals, without zero-point energy, spin–orbit coupling or a Hubbard U. VASP gives the energies, forces and stresses, and our own optimiser moves the atoms and the cell, with the stress corrected for the finite cutoff."}, "caution": "Some of these results are doubtful; see the notes after them.", "values": {"volume_Å3_per_atom": 10.72, "density_g_per_cm3": 3.34, "formation_energy_eV_per_atom": -1.143, "band_gap_eV": 0.32, "least_direct_gap_eV": 0.9, "magnetic_order": "ferromagnetic", "net_spin_moment_μB_per_formula_unit": 3.0, "largest_atomic_spin_moment_μB": 0.62}, "structure": {"cell": {"a": 6.238, "c": 5.726}, "sites": [["Cu", "3e", 0.5, 0, 0], ["Mg", "1a", 0, 0, 0], ["O", "6i", 0.1749, 0.8251, 0.1595], ["H", "6i", 0.2014, 0.7986, 0.3249], ["Cl", "2d", "1/3", "2/3", 0.6203]], "relaxed_in": "vdW-DF3-opt2", "starting_structure": "a measured one from the Crystallography Open Database", "before_relaxation": {"space_group": "P-3m1", "cell": {"a": 6.273, "c": 5.747}, "sites": [["Cu", "3e", 0.5, 0, 0], ["Mg", "1a", 0, 0, 0], ["O", "6i", 0.1759, 0.8241, 0.1558], ["H", "6i", 0.203, 0.797, 0.283], ["Cl", "2d", "1/3", "2/3", 0.6364]]}}, "measured": ["Measured at 293 K: a = 6.273 Å and c = 5.747 Å (Malcherek and Schlüter, Acta Crystallographica B, 2007; COD 2102738). The relaxed volume is 1.5% smaller. In the measured cell, the relaxed fractional coordinates put every atom but H within 0.10 Å of its measured place, and every H within 0.25 Å. A measured place of H is often rough, above all where it was found with X-rays, which hardly see H and put it too near the atom that it is bonded to."], "notes_on_the_results": {"notes": ["Relaxed Cu₃Mg(OH)₆Cl₂: space group P-3m1, 18 atoms in the primitive cell, 10.72 Å³ per atom, 3.34 g/cm³", "Neighbours: Cu has 4 O at 1.98 Å and 2 Cl at 2.82 Å [CuO₄Cl₂ octahedron, uneven bonds, angles 83 to 97°]. Mg has 6 O at 2.10 Å [MgO₆ octahedron, angles 78 to 102°]. O has 1 H at 0.99 Å, 2 Cu at 1.98 Å and 1 Mg at 2.10 Å. H has 1 O at 0.99 Å, and faces 1 Cl at 2.21 Å (O–H···Cl 157°). Cl has 3 H at 2.21 Å on other atoms and 3 Cu at 2.82 Å. The shortest Cu–Cu distance is 3.12 Å and Cu–Mg 3.12 Å.", "The strongest bonds, judged by their lengths, form layers, and the shortest contact between those is H–Cl at 2.21 Å. Between atoms other than H it is O–Cl at 3.15 Å.", "DFT ends in this structure both from the starting structure and from a learned potential's guess.", "Formation energy: −1.143 eV per atom, from fcc Cu (space group Fm-3m), hcp Mg (space group P6_3/mmc), O₂ molecules, H₂ molecules and Cl₂ molecules.", "Magnetism: undecided, since the lowest states are too close to rank with confidence. One has opposed spins and no net moment, and the results here are for another, which is ferromagnetic, with a net moment of 3.00 μB per formula unit (μ₀M = 0.181 T). The moments within atomic spheres, whose radii are about 0.4 of each atom's shortest bond and so grow with it, are Cu 0.62, O 0.08 μB.", "No state is clearly lower than this one, of those found from eight collinear starts. On the structure relaxed from parallel spins, rougher runs with fewer k-points give the states these energies in meV per Cu, by the share of Cu–Cu pairs that are opposed: 1/3 at 3.12 Å, 2/3 at 5.40 Å and none at 5.73 Å, −1.9; 2/3 at 3.12 Å, 1/3 at 5.40 Å and none at 5.73 Å, −0.8; 2/3 at 3.12 Å, 1/3 at 5.40 Å and all at 5.73 Å, −0.4; parallel, 0. With each relaxed and with the full k-points, the best other state lies 2.9 meV per Cu lower. That is within these runs' error, and here parallel spins are shown. The gap depends on the order: in vdW-DF3-opt2 and on the same k-points, the other state, with opposed spins and no net moment, has a gap that is 0.28 eV wider. In the rougher runs, an opposed order at −0.4 meV per Cu has a gap in vdW-DF3-opt2 that is 0.38 eV wider than parallel spins'. The list leaves out further states, from 0.0 up.", "Band gap (vdW-DF3-opt2): 0.32 eV, from the top of the valence bands at Γ in the majority spin to the bottom of the conduction bands at M in the other. The least direct gap within one spin is 0.90 eV, at M."]}, "run_times": {"this_calculation": ["VASP, vdW-DF3-opt2 single point, 12 runs: from 32 s (18 atoms, 48 k-points, light settings) to 6.0 min (36 atoms, 24 k-points, spin-polarised, light settings) on 32 vCPUs, summing to 22 min.", "The learned potential PET-OMat, finite-difference Hessian to precondition DFT's relaxation, 6 runs: from 10 s (18 atoms) to 17 s (36 atoms) on 4 vCPUs (AMD EPYC), summing to 76 s.", "VASP, vdW-DF3-opt2 relaxation, 6 runs (spin-polarised): from 3.9 min (18 atoms, 4×4×4 k-mesh, 5 steps) to 22 min (36 atoms, 36 k-points, 4 steps) on 32 vCPUs, summing to 68 min.", "VASP, vdW-DF3-opt2 single point with band energies (18 atoms, 144 k-points, bands at 166 k-points, spin-polarised): 5.4 min on 32 vCPUs (Intel Xeon).", "Together these used 51 vCPU-hours."]}}